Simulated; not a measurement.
{"formula": "CuAlTeSe", "space_group": "Cc", "property": "point defect", "of": {"defect": "Al vacancy"}, "method": {"name": "r²SCAN supercell at one k-point, searched from several starting structures in PBEsol, corrected for its size, and set against HSE06's band edges", "program": "VASP 6.6.1, with our DFT code for the band edges and the permittivity, and pydefect 0.10.1 for the correction"}, "notes": ["Charges from +3 to −3 were calculated, in a supercell of 48 atoms whose images lie 10.8 Å apart. There, at one mean-value k-point, away from Γ, VASP relaxed 42 defect structures with PBEsol, and then, with r²SCAN, the best at each charge that the defect held. A relaxation stops, often at its first step in the second functional, once it is predicted to gain under 4 meV more in the first or 8 meV in the second, and that gain is counted. One that runs out of steps may have up to 50 meV left. The size correction (after Kumagai and Oba) uses a static permittivity of 9.6 to 9.9 by axis.", "At a charge of −1 or above, the vacancy's holes can bond the anions around it in many ways. So further starting structures brought those anions together, or moved one towards the empty site. The most promising new structures, if any, were also relaxed in r²SCAN, and count where it finds them clearly lower. A still lower one isn't ruled out.", "The remaining notes are on the crystal's structure and ground state.", "r²SCAN puts Cu's and Ag's filled d levels too high, so such a compound's gap is typically 0.6 to 1.1 eV too narrow, and can close."], "caution": "Some of these results are doubtful; see the notes after them.", "structure": {"cell": {"a": 8.228, "b": 8.225, "c": 7.037, "beta": 124.99}, "sites": [["Cu", "4a", 0, 0.1375, 0], ["Al", "4a", 0.0245, 0.3869, 0.499], ["Te", "4a", 0.1355, 0.1218, 0.7498], ["Se", "4a", 0.1385, 0.3758, 0.2491]], "relaxed_in": "r²SCAN", "starting_structure": "a calculated one from the Open Quantum Materials Database"}, "values": {"host_band_gap_eV": 2.16, "stable_charges": [0, -1, -2, -3], "further_charges_may_be_stable": true, "transition_levels": [{"charges": "0/-1", "above_valence_band_eV": null, "below_conduction_band_eV": null}, {"charges": "-1/-2", "above_valence_band_eV": null, "below_conduction_band_eV": null}, {"charges": "-2/-3", "above_valence_band_eV": 1.59, "below_conduction_band_eV": 0.57}], "formation_energy_with_fermi_level_at_valence_band_top_eV": {"0": null, "-1": null, "-2": 3.19, "-3": 4.79}, "formation_energy_with_fermi_level_in_mid_gap_eV": 1.03, "growth_for_these_energies": {"favours_the_defect": "most", "chemical_potentials_from_elements_at_0_K_eV": {"Al": -1.47}, "in_equilibrium_with": ["the phases into which the crystal would decompose, in its place", "solid CuAlSe₂ from the Materials Project", "solid CuAlTe₂ from the Materials Project", "solid CuTe from our own calculations", "solid Al₂TeSe₂ (structure by analogy)"]}, "opposite_growth": {"chemical_potentials_from_elements_at_0_K_eV": {"Al": -1.06}, "in_equilibrium_with": ["the phases into which the crystal would decompose, in its place", "elemental Cu", "solid CuAlSe₂ from the Materials Project", "solid CuAlTe₂ from the Materials Project", "solid Al₂TeSe₂ (structure by analogy)"], "adds_to_formation_energy_eV": 0.41}, "unpaired_electrons": {"-1": 0, "-2": 1, "-3": 0}}, "ground_state": {"method": "r²SCAN", "program": "our DFT code", "energy_above_hull_meV_per_atom": 16, "magnetic_order": "none"}, "notes_on_the_results": {"notes": ["Aligned by the mean electrostatic potential, HSE06's valence-band top lies 0.59 eV below r²SCAN's, and its conduction-band bottom 0.06 eV above r²SCAN's, whose gap is 1.52 eV with the supercell's settings. These values leave out spin–orbit coupling, which narrows the ground state's gap by 0.05 eV. Unless it is said below, a deep level stays put while those edges move, so its depth changes by that edge's shift.", "The level (0/−1) is shallow: no deeper state of its hole was found by a search that began in PBEsol, and a hydrogen-like model with a calculated band mass of 0.47 free-electron masses binds it by roughly 0.068 eV. No positive state was found to be stable in the gap (though +1 misses by only 0.03 eV). It isn't clear whether one of its orbitals shifts with a band edge from r²SCAN to HSE06, which leaves its acceptor level and its level (−1/−2) unsettled.", "At a charge of −3, its 2 nearest Se (at first 2.43 Å away) move about 0.05 Å inwards, and its 2 nearest Te (at first 2.62 Å away) move about 0.15 Å inwards. At a charge of −2, with one unpaired electron, its 2 nearest Se (at first 2.43 Å away) move about 0.05 Å inwards, and its 2 nearest Te (at first 2.62 Å away) move about 0.15 Å inwards. At a charge of −1, its 2 nearest Se (at first 2.43 Å away) move about 0.05 Å inwards, and its 2 nearest Te (at first 2.62 Å away) move about 0.15 Å inwards.", "At a charge of +1 it or the atoms near it can rearrange, but the best such structure that was found misses being stable by 0.03 eV where it comes nearest: one Te atom nearby moves 1.4 Å towards the site, and then has 1 Al at 2.78 Å, 1 Se at 2.90 Å and 1 Te at 2.94 Å.", "These energies put the crystal 16 meV per atom above its competing phases of other formulas, which is within the functional's error, so it is taken as level with them, which narrows the chemical potentials' range or fixes them.", "At a charge of −1 the defect can capture an electron from the conduction-band bottom, which frees 1.12 eV. Its luminescence isn't settled, since its level (−1/−2) turns on whether one of its orbitals moves with a band edge, which is in doubt, so these numbers are only for information. The atoms then move, by 1.1 amu^½ Å in mass-weighted distance, and give 0.07 eV to phonons, so the emission peaks at 1.05 eV. Of that relaxation, 0.04 eV is the correction for the cell's size, mostly for the ions' polarisation beyond it. The motion and its forces are only those within the cell. They relax too little within the cell for the phonons' energy to be told from noise, but by a classical estimate the band is 0.14 eV wide at half its height at 300 K. As it came, that energy is 23 meV, for a Huang–Rhys factor of 3.0, which is only for information. The two states' parabolas cross 3.9 eV up, which is the classical barrier to capture without light. Any error in HSE06's gap passes into these energies.", "These further numbers aren't settled. At a charge of −2 the search for a trapped hole found one that is bound by 1.33 eV, but only 24% of it lies on its leading atom. The distortion that traps the hole costs 0.16 eV, so that its light would peak at 0.67 eV.", "With the Fermi level at the conduction-band bottom, Cu on Al's site and a distant vacancy of Cu together cost 1.4 eV less, so there this vacancy may turn into such a pair.", "These numbers aren't settled, and are only for information. With the Fermi level at the valence-band top, the formation energy came out at 2.12 eV at a charge of +1, 2.08 eV at 0 and 2.15 eV at −1. Counted from the valence-band top, the runs put the level (0/−1) at 0.07 eV and the level (−1/−2) at 1.04 eV.", "With the Fermi level at the valence-band top, the formation energy is 2.58 eV at a charge of +2. By these runs that charge is never stable, and in a larger cell the defect may not keep it.", "With the Fermi level less than 0.56 eV below the conduction-band bottom its energy is below zero, so it would form until it had pushed the Fermi level back.", "The size correction reaches 2.3 eV, so the energy at a charge of −3 is less sure. The depth of the level (−2/−3) is nearly all the valence-band top's move to HSE06's and the size correction, so it may in truth be shallow. Only the nearest neighbours are listed, so longer bonds may be left out."], "on_the_method": {"known_error": "This sort of defect wasn't checked systematically, but donors' levels deeper than 0.1 eV were 0.4 eV from measured ones on average, and anion vacancies' 0.6 eV; formation energies were 0.5 eV off for Schottky and Frenkel pairs, nearly all in halides, and a like calculation of neutral oxygen vacancies was 0.8 eV off."}}, "run_times": {"this_property": ["Our DFT code, r²SCAN single point (8 atoms, 60 k-points): 10 s on 4 vCPUs (Intel Xeon).", "Our DFT code, HSE06 single point with band energies (8 atoms, 60 k-points, bands at 3 k-points): 89 s on 16 vCPUs (Intel Xeon).", "Our DFT code, r²SCAN single point with band energies (8 atoms, 100 k-points, bands at 4 k-points): 20 s on 4 vCPUs (Intel Xeon).", "Our DFT code, r²SCAN DFPT Γ-point phonons, permittivity and Born charges with their ground state (8 atoms, 75 k-points, 320-point k-mesh for the density and further k-points of its own for the field's response): 83 s on 16 vCPUs (AMD EPYC).", "pydefect, finite-size charge corrections, 50 runs: 2 to 4 s each on 4 vCPUs, summing to 2.0 min.", "Its runs, timed or not, include those on the perfect crystal, and any on an element, but not those behind its hull of competing phases."]}}